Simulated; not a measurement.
{"formula": "CaCrTeO6", "space_group": "P-31c", "property": "altermagnetism and spin splitting", "method": {"name": "r²SCAN", "program": "dft", "known_error": "Its classing of a given order agreed with a second analysis for all 137 antiferromagnets in our tests, so it is as sure as the calculated order and structure."}, "notes": ["These values belong to the calculated collinear order, which may well not be the real one, and another order would have others.", "The values leave out spin–orbit coupling.", "The remaining notes are on the crystal's structure and ground state.", "r²SCAN can choose the wrong magnetic order, or give one to a crystal that really has none."], "caution": "The crystal's structure or ground state is in some doubt; see the notes after the results.", "values": {"is_altermagnet": false, "largest_spin_moment_within_a_sphere_μB": 1.64}, "structure": {"cell": {"a": 5.083, "c": 10.082}, "sites": [["Ca", "2b", 0, 0, 0], ["Cr", "2c", "1/3", "2/3", 0.25], ["Te", "2d", "2/3", "1/3", 0.25], ["O", "12i", -0.0021, 0.373, 0.6444]], "relaxed_in": "r²SCAN", "starting_structure": "a calculated one from the Alexandria database"}, "ground_state": {"method": "r²SCAN", "program": "dft", "energy_above_hull_meV_per_atom": 17, "magnetic_order": "antiferromagnetic"}, "notes_on_the_results": {"notes": ["In the calculated order, spins are opposed in 2/3 of the Cr–Cr pairs at 5.08 Å and in half at 5.83 Å. The real crystal's pattern can be another.", "It isn't an altermagnet, since a translation takes one spin's atoms to the other's, which makes the two spins' bands the same at every k-point. None of the orders that were searched is one.", "The remaining notes are on the crystal's structure and ground state.", "In its magnetic order, a distortion strains the crystal by up to 1.7% and shifts atoms by up to 0.06 Å, which is averaged out in the structure that is given.", "Without a U, the gap in r²SCAN of a compound with moments on an open d shell can be several times too narrow."]}}